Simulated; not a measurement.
{"step": "Ti(N(CH3)2)3(Cp)* → Ti(CH3NCH2)(N(CH3)2)2(Cp)* + H*", "covered_by": "Si*, 16 in the cell, or 8.8 a nm²", "abbreviations": {"Cp": "cyclopentadienyl, C5H5"}, "face": "C54-TiSi₂(111)", "about": "Part of a network of reactions for the thermal atomic layer deposition of TiSi2 on itself. The slab was cut from the crystal at rev-vdW-DF2's lattice (a = 4.805, b = 8.267, c = 8.541 Å), and is 6.9 Å thick, with its lowest 42% of atoms held and Si outermost. In rev-vdW-DF2 it had the lowest surface energy of 26 endings of 9 low-index faces that aren't polar, each in its smallest cell, at chemical potentials midway between those of the film's equilibria with its two neighbouring solids. In rev-vdW-DF2's tests of this slab with Cl, CO and an adatom, a finer k-mesh than the energies' moved an energy of adsorption by up to 0.01 eV (1.1%), a wider cell (where the site was the same) by 0.006 eV (0.5%), and more held layers by 0.04 eV (3.5%), where the percentages are of those energies' mean size. The film is taken to be this form of the crystal, though it may grow in another, or be amorphous.", "method": "Plane-wave PAW DFT in our DFT code. rev-vdW-DF2 made the structures and vibrations, from starts that learned potentials proposed, and r²SCAN+rVV10, optB88-vdW and RPBE are single points on those structures. optB88-vdW is close kin to rev-vdW-DF2, so their agreement shows little. RPBE has no dispersion, so it binds large fragments too weakly, to the slab and to each other. A star marks what is adsorbed. Energies are electronic, with no zero-point energy unless they say so. PET-MAD ran with D3 dispersion. The slab is Ti32Si64, with its lowest 40 atoms held, in a cell of 1.82 nm² by 30 Å, with a dipole correction. Its k-mesh is 2×2 shifted for structures and 2×2 shifted for energies, which are extrapolated from a Gaussian smearing of 0.2 eV. Each energy had a search for lower electronic states. rev-vdW-DF2's also tested for a magnet, and the other methods have spin only where it found one. In a bond or a structure the slab's atoms are marked (s) and the layer's (l), and z is from the slab's highest atom under the layer alone. Atoms count as bonded within 1.22 times the sum of their covalent radii plus 0.1 Å, and hollows of different stacking aren't told apart. Wavenumbers are with the slab held still, so by the reduced mass the stretch of a bond to one of its atoms is too low, by up to about half where that atom is much the lighter. The layer is held still too, so the stretch of a heavy atom's bond to one of its light atoms can be several times too low. The layer serves as the surface. Its atoms stay near their places in the lowest arrangement found in which all touch the slab, and none of the slab's moves by over about 1.8 Å. Each energy is taken against that layer alone. Whatever the equation names is added to the whole layer. Whether such a layer would form, or last at a process's temperature, isn't tested here. Each reactant and product is at its lowest found, in a cell of its own with the whole layer. But Ti(N(CH3)2)3(Cp)* was sought by landing the free molecule, so a lower form may lie behind a barrier. A path may pass through such a form, and the values still count from the given one.", "the_layer_alone_in_rev-vdW-DF2": {"copies_by_their_bonds": {"Si to 2 Si and 1 Ti": 7, "Si to 4 Si and 2 Ti": 5, "Si to 2 Si and 2 Ti": 2, "Si to 3 Si and 2 Ti": 1, "Si to 1 Si and 1 Ti": 1}, "contacts_of_bonding_length_between_copies": {"Si–Si": 14}, "it_rebuilds_the_face": "It moves atoms of the slab by up to about 1.2 Å."}, "search": "The learned potential PET-MAD began 18 scans and 40 guesses with the bonds half made, and refined the lowest. DFT tried 3 of its lowest paths, and a lower one may exist. Moves between sites are taken to be faster than the step.", "known_errors": ["Against 15 barriers of small molecules on Ru, Rh, Ir and NiAl, derived from measurements (three are those of functionals that match molecular beams, one of them RPBE), the mean absolute error was 0.41 eV (46% of the mean size) in rev-vdW-DF2, 0.50 (55%) in r²SCAN+rVV10, 0.35 (39%) in optB88-vdW and 0.16 (18%) in RPBE. On average rev-vdW-DF2 put the 7 from the gas 0.56 eV (77%) too low, the 5 splittings on the surface 0.29 eV (31%) too low and the 3 recombinations 0.28 eV (22%) too high. In rev-vdW-DF2, 29 differences between them of over 0.2 eV (0.87 on average) were 58% off, and 86% had the right sign. So rev-vdW-DF2 missed our pass mark (0.2 eV and 25%, with differences under 50% off and 85% right in sign). RPBE met it. Trends between faces are barely tested. No measured case had a halogen, a precursor or a large ligand, or was on Mo or a silicide.", "In all 26 whole reactions that were checked against tabulated enthalpies (of metal halides, carbonyls and RuO₄), all four methods put the way from the gaseous precursor to the film too far uphill, by a mean 1.6 to 1.9 eV a molecule (47% to 57% of the mean size). Their spread doesn't show this error, and how it's shared among the steps is unknown.", "That check is of clean faces. Among spectators only two values were checked, water's binding among O on Ru and CO's barrier to burning among O on Rh (with 0.44 of a layer, against the measured 0.5), and the mean absolute error was 0.18 eV (20% of the mean size) in rev-vdW-DF2, 0.33 (37%) in r²SCAN+rVV10, 0.18 (21%) in optB88-vdW and 0.27 (30%) in RPBE. These are too few for a pass.", "A lower arrangement may exist. A fragment that is no step's reactant has seldom had such a start.", "Of 161 random states and tops on covered faces, a search twice as long from another seed found one lower by over 0.1 eV for 29 (18%), by 1.12 eV at most, and only a higher one for 25. It found one for 1 of the 2 that had none.", "In 14 random cases with no spin in the narrower cells, VASP's r²SCAN+rVV10 gave the saddles' heights over their two ends within 0.008 eV of this program's on average (1.0% of their mean size), and 0.04 eV at worst."], "outcome": "The top is a saddle that was converged on DFT's forces, with a negative curvature along its mode. DFT relaxations from its two sides gave the structures before and after it. Those could stop at 0.05 eV/Å, so either may be a shelf and no true minimum.", "top_above_the_reactants_eV": {"covered": {"rev-vdW-DF2": 1.04, "r²SCAN+rVV10": 1.12, "optB88-vdW": 1.01, "RPBE": 0.88, "range": "0.24 eV, 24% of their mean size (0.11 eV without RPBE)"}, "clean": {"rev-vdW-DF2": 1.11, "r²SCAN+rVV10": 1.12, "optB88-vdW": 1.13, "RPBE": 1.3}}, "top_above_the_free_molecule_eV": {"covered": {"r²SCAN+rVV10": -0.51, "optB88-vdW": -0.58, "RPBE": 1.23, "signs": "differ, but only by RPBE's"}, "clean": {"rev-vdW-DF2": -0.13, "r²SCAN+rVV10": -0.24, "optB88-vdW": -0.25, "RPBE": 1.78}}, "rise_of_the_top_from_the_clean_face_eV": {"r²SCAN+rVV10": -0.27, "optB88-vdW": -0.34, "RPBE": -0.55, "signs": "agree"}, "rates": {"about": "By transition-state theory, at kT/h over the highest in free energy of the top and the two sides, with no tunnelling, diffusion or count of equivalent paths. Where two fragments meet, a constant is per site, and is to be multiplied by both coverages. The adsorbate's atoms vibrate harmonically on a rigid slab, with imaginary modes and those under 50 cm⁻¹ raised to that, which understates the entropy of what is loosely bound. They leave out the layer's own vibrations and the entropy of its arrangements. The products apart have no energy here, so no rise to them is counted.", "°C": [200, 300, 400], "forward": {"rev-vdW-DF2_zero_point_change_to_the_top_eV": -0.18, "rev-vdW-DF2_prefactor_over_the_top_at_300_°C_per_s": "3.2e+13", "log10_rate_constant_per_s": {"rev-vdW-DF2": [4.2, 5.9, 7.1], "r²SCAN+rVV10": [3.4, 5.3, 6.6], "optB88-vdW": [4.6, 6.2, 7.4], "RPBE": [6.0, 7.4, 8.3], "range": [2.6, 2.1, 1.7], "range_without_RPBE": [1.2, 0.9, 0.8]}}, "from_the_gas": {"about": "Of an ideal gas that is trapped at every collision, and then either leaves or takes this step, on 15 sites a nm².", "collisions_per_site_and_s_at_10_Pa": [5200.0, 4700.0, 4300.0], "log10_chance_per_collision": {"rev-vdW-DF2": [-1.8, -2.6, -3.1], "r²SCAN+rVV10": [-1.0, -1.9, -2.5], "optB88-vdW": [-0.4, -1.3, -2.0], "RPBE": [-19.5, -17.2, -15.5], "range": [19.1, 15.9, 13.5], "range_without_RPBE": [1.4, 1.3, 1.1]}}}, "in_rev-vdW-DF2": {"apart": {"Ti(N(CH3)2)3(Cp)*": "N to 1 Si"}, "along_the_path": {"before": {"eV_against_the_top_on_the_structures_mesh": -0.5, "parting_C7–H9_Å": 1.11, "bonded": "no bond to the slab"}, "top": {"eV_against_the_top_on_the_structures_mesh": 0.0, "parting_C7–H9_Å": 1.66, "bonded": "H to 1 Si"}, "after": {"eV_against_the_top_on_the_structures_mesh": -0.06, "parting_C7–H9_Å": 2.24, "bonded": "H to 1 Si"}}, "at_the_top": {"bonds_to_the_slab_Å": {"H9–Si(l)": [1.58]}, "own_bonds_Å": {"Ti1–N6": 2.17, "C2–N6": 1.47, "N6–C7": 1.32, "Ti1–N15": 1.94, "C11–N15": 1.45, "N15–C16": 1.45, "Ti1–N24": 1.91, "C20–N24": 1.46, "N24–C25": 1.45, "Ti1–C29": 2.36, "Ti1–C31": 2.38, "C29–C31": 1.42, "Ti1–C33": 2.41, "C31–C33": 1.42, "Ti1–C35": 2.4, "C33–C35": 1.41, "Ti1–C37": 2.36, "C29–C37": 1.42, "C35–C37": 1.42}, "bader_charge_e": 0.01, "bader_charges_e": {"Ti1": 1.86, "C2": 0.29, "N6": -1.18, "C7": 0.55, "C11": 0.35, "N15": -1.07, "C16": 0.33, "C20": 0.3, "N24": -1.09, "C25": 0.35, "C29": -0.12, "C31": -0.13, "C33": -0.12, "C35": -0.15, "C37": -0.15}, "work_function_eV": {"the_layer_alone": 4.85, "with_it": 3.7}, "wavenumbers_cm-1": "312i 21 34 40 46 60 70 78 86 119 125 137 142 147 171 182 189 198 213 215 233 246 257 267 275 287 316 337 354 362 386 408 491 514 546 559 583 598 600 782 801 804 832 835 859 876 889 894 921 939 947 1009 1024 1029 1032 1043 1055 1061 1064 1073 1092 1098 1106 1130 1134 1135 1204 1221 1227 1257 1330 1363 1371 1375 1382 1386 1395 1404 1407 1416 1422 1424 1428 1429 1432 1439 1440 1443 1450 1453 1471 1635 2845 2852 2859 2865 2890 2895 2896 2908 2912 2971 2975 2997 3007 3009 3042 3048 3109 3112 3121 3128 3138 3150", "structure_Å": "Ti1 0.00 0.00 4.60; C2 2.70 -1.19 3.62; H3 2.25 -1.80 2.82; H4 2.64 -1.74 4.57; H5 3.76 -1.04 3.35; N6 1.99 0.09 3.75; C7 2.66 1.14 3.33; H8 3.74 1.06 3.11; H9 2.43 1.41 1.70; H10 2.26 2.14 3.51; C11 0.02 -1.89 6.97; H12 0.72 -2.69 7.28; H13 -0.39 -1.45 7.90; H14 -0.81 -2.34 6.41; N15 0.70 -0.89 6.17; C16 1.80 -0.30 6.92; H17 1.44 0.18 7.86; H18 2.34 0.45 6.33; H19 2.53 -1.08 7.23; C20 -0.63 -2.53 3.72; H21 -0.80 -2.74 2.64; H22 -1.01 -3.40 4.29; H23 0.45 -2.47 3.88; N24 -1.31 -1.30 4.12; C25 -2.74 -1.44 3.94; H26 -2.98 -1.75 2.91; H27 -3.27 -0.51 4.15; H28 -3.14 -2.23 4.61; C29 -0.68 1.71 6.08; H30 -0.51 1.58 7.14; C31 -1.84 1.30 5.36; H32 -2.70 0.80 5.79; C33 -1.66 1.65 3.99; H34 -2.36 1.45 3.18; C35 -0.39 2.25 3.86; H36 0.04 2.61 2.93; C37 0.22 2.29 5.15; H38 1.20 2.68 5.39; Si(l) 1.74 1.21 0.29"}}, "notes": ["Ti(N(CH3)2)3(Cp)* is taken as it lands from the gas, with no full bond from its Ti to the slab. A form with one may be much lower, and may be the one in which it lands on another face.", "In RPBE the reactant lies above the free molecule at this structure, so barriers and rates from that state mean little there."], "run_times": ["a search for a fragment's layers with the learned potential PET-MAD (136 atoms): 6,369 s on 16 vCPUs (AMD EPYC).", "anneals by molecular dynamics, and relaxations with a learned potential, and not DFT (112 atoms): 98 s on one shared H100.", "relaxations with a learned potential, and not DFT (112 atoms): 3 s on one shared H100.", "rev-vdW-DF2 relaxation of a slab in our DFT code, 4 runs (112 atoms): 106 to 187 s each on 16 vCPUs (AMD EPYC).", "rev-vdW-DF2 single point on a slab in our DFT code, with a search for lower electronic states, 4 runs (112 to 150 atoms): 86 to 331 s each on 16 vCPUs (AMD EPYC, Intel Xeon).", "a search for a fragment's poses with the learned potential PET-MAD (150 atoms): 1,742 s on 16 vCPUs (Intel Xeon).", "a search for a step's saddles with the learned potential PET-MAD (150 atoms): 2,039 s on 16 vCPUs (Intel Xeon).", "rev-vdW-DF2 search for a saddle and its ends in our DFT code, with the learned potential PET-MAD choosing the steps (150 atoms): 2,285 s on 16 vCPUs (AMD EPYC).", "r²SCAN+rVV10 single point on a slab in our DFT code, with a search for lower electronic states, 2 runs (112 to 150 atoms): 446 to 449 s each on 16 vCPUs (Intel Xeon).", "optB88-vdW single point on a slab in our DFT code, with a search for lower electronic states, 2 runs (112 to 150 atoms): 119 to 123 s each on 16 vCPUs (Intel Xeon).", "RPBE single point on a slab in our DFT code, with a search for lower electronic states, 2 runs (112 to 150 atoms): 75 to 91 s each on 16 vCPUs (Intel Xeon).", "rev-vdW-DF2 force constants of an adsorbate by finite differences in our DFT code, 7 runs (150 atoms): 871 to 3,722 s each on 16 vCPUs (AMD EPYC, Intel Xeon)."]}